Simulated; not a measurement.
{"formula": "RbAcGeSe4", "space_group": "P2_1/m", "property": "electric field gradients and quadrupole couplings", "method": {"name": "r²SCAN+rVV10", "program": "dft", "known_error": "In our tests on 74 crystals, 83 quadrupole couplings of various elements lay typically 10% from the measured ones, and within 25% four times in five, though small ones can be far off."}, "notes": ["The gradients are for atoms at rest. Vzz is the tensor's principal value of largest size. A coupling is the size of eQVzz/h, for the isotope's tabulated quadrupole moment Q (Stone, IAEA, INDC(NDS)-0833, 2021). A site's number counts its element's sites in the structure's order.", "We haven't compared a gradient at Ac with measurement, so the known error doesn't cover it.", "The values leave out spin–orbit coupling.", "The remaining notes are on the crystal's structure and ground state.", "The gap in r²SCAN+rVV10 is typically 20 to 30% too narrow, by our tests."], "caution": "Some of these results are doubtful; see the notes after them.", "structure": {"cell": {"a": 7.012, "b": 7.05, "c": 9.355, "beta": 108.11}, "sites": [["Rb", "2e", 0.2323, 0.25, 0.4344], ["Ac", "2e", 0.2636, 0.25, 0.9461], ["Ge", "2e", 0.7054, 0.25, 0.8088], ["Se", "2e", 0.8929, 0.25, 0.0684], ["Se", "2e", 0.9023, 0.25, 0.6496], ["Se", "4f", 0.4865, 0.5106, 0.7689]], "relaxed_in": "r²SCAN+rVV10", "starting_structure": "a calculated one from the Alexandria database"}, "values": {"sites": {"Rb": {"Vzz_1e21_V_per_m2": 2.24, "asymmetry": 0.77, "Vzz_axis": "at 47° to its shortest bond (to Se)", "isotope": "87Rb", "quadrupole_coupling_size_MHz": 7.23, "highest_NQR_line_MHz": 3.96}, "Ac": {"Vzz_1e21_V_per_m2": -17.7, "asymmetry": 0.75}, "Ge": {"Vzz_1e21_V_per_m2": -2.47, "asymmetry": 0.93, "isotope": "73Ge", "quadrupole_coupling_size_MHz": 11.7, "highest_NQR_line_MHz": 1.81}, "Se1": {"Vzz_1e21_V_per_m2": 28.9, "asymmetry": 0.11}, "Se2": {"Vzz_1e21_V_per_m2": 36.3, "asymmetry": 0.08}, "Se3": {"Vzz_1e21_V_per_m2": 30.7, "asymmetry": 0.03}}}, "ground_state": {"method": "r²SCAN+rVV10", "program": "dft", "energy_above_hull_meV_per_atom": 0, "magnetic_order": "none"}, "notes_on_the_results": {"notes": ["Where the asymmetry is near 1, Vzz's sign and axis say little."]}, "run_times": {"this_property": ["r²SCAN+rVV10 single point with electric field gradients (14 atoms, 90 k-points): 12 s on 16 vCPUs (AMD EPYC)."]}}